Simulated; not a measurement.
{"formula": "Rb2CuBrCl3", "space_group": "Aea2", "property": "magnetic ground state among collinear orders", "method": {"name": "r²SCAN+U+rVV10 (U = 3 eV on Cu)", "program": "dft", "known_error": "It can choose the wrong order, or give one to a crystal that really has none, and on three antiferromagnets of divalent Cu in our tests, r²SCAN with a U made the strongest coupling 1.3 to 1.9 times the measured one. Its competing phases and elements may have used any of our builds. Put on one zero, their energies agreed within 0.13 meV per atom in nine of ten, but about one magnetic run in fifty ended in another state."}, "notes": ["The moments are spins alone, and a site's is that within a sphere whose radius is about 0.4 of its atom's shortest bond.", "A label such as Cl1 counts that element's sites, in the structure's order.", "In our tests on five chlorides and bromides, the gap in r²SCAN with a U was up to 1.5 eV too narrow."], "caution": "Some of these results are doubtful; see the notes after them.", "structure": {"cell": {"a": 7.103, "b": 7.103, "c": 15.915}, "sites": [["Rb", "4a", 0, 0, 0], ["Rb", "4a", 0, 0, 0.2733], ["Cu", "4a", 0, 0, 0.6308], ["Br", "4a", 0, 0, 0.79], ["Cl", "4a", 0, 0, 0.4827], ["Cl", "8b", 0.2251, 0.2251, 0.6336]], "relaxed_in": "r²SCAN+U+rVV10 (U = 3 eV on Cu)", "starting_structure": "a calculated one from the Materials Project"}, "values": {"magnetic_order": "ferromagnetic", "kind_of_order_is_decided_in_this_method": false, "net_moment_μB_per_formula_unit": 1.0, "magnetisation_T": 0.058, "site_moments_μB": {"Cu": 0.57, "Br": 0.1, "Cl1": 0.09, "Cl2": 0.08}, "list_of_orders": [{"order": "spins opposed in none of the Cu–Cu pairs at 5.02 Å and all at 8.71 Å", "energy_meV_per_magnetic_atom": -0.3}, {"order": "parallel spins", "energy_meV_per_magnetic_atom": 0}, {"order": "spins opposed in 1/4 of the Cu–Cu pairs at 5.02 Å and 3/4 at 8.71 Å", "energy_meV_per_magnetic_atom": 2.1}, {"order": "spins opposed in half of the Cu–Cu pairs at 5.02 Å and half at 8.71 Å", "energy_meV_per_magnetic_atom": 4.4}, {"order": "spins opposed in all of the Cu–Cu pairs at 5.02 Å and all at 8.71 Å", "energy_meV_per_magnetic_atom": 11.9}]}, "ground_state": {"method": "r²SCAN+U+rVV10", "program": "dft", "energy_above_hull_meV_per_atom": 2}, "notes_on_the_results": {"notes": ["By their coarse meshes of k-points, the list's energies can be several meV off.", "The magnetic order is undecided, since the lowest states are too close to rank with confidence. One of them has opposed spins and no net moment, and the values are for another. The pairs that Cl bridges at over 140° are Cu–Cl–Cu at 5.02 Å (178°).", "No state is clearly lower than this one, of those found from ten collinear starts. The list's distances and energies, per Cu, are from rougher runs with fewer k-points, on the structure relaxed from parallel spins. With the full k-points, and relaxed only where that promised a gain, the best other state lies 0.3 meV per Cu lower. That is so slight that parallel spins are shown by convention. In the rougher runs, an opposed order at +2.1 meV per Cu has a gap in r²SCAN+U+rVV10 that is 0.12 eV wider than parallel spins'. The list leaves out further states, from +4.4 up.", "The electrons with a U may settle in several states, and this is the lowest that a search found in this cell."]}}